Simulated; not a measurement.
{"formula": "AgPbPuCl6", "space_group": "P4_2nm", "property": "band gap", "method": {"name": "HSE06, without phonons or spin–orbit coupling", "program": "dft", "known_error": "We have no test on such magnets, and in our tests on four magnetic dioxides of actinides HSE06 missed the measured gap by 0.3 eV on average."}, "notes": ["Spin–orbit coupling, which is left out, splits a partly filled f shell, and may change this gap markedly.", "The remaining notes are on the crystal's structure and ground state.", "A partly filled 5f shell has several states in r²SCAN, and a calculation can end in one that is up to 0.1 eV per atom above the lowest, with another gap and another ranking of the magnetic orders.", "r²SCAN puts the filled 5f levels of plutonium too high and the empty ones too low, so the real gap may be much wider than r²SCAN's, as it was by 1.5 to 2 eV in our tests of three dioxides.", "r²SCAN+rVV10 can choose the wrong magnetic order, or give one to a crystal that really has none."], "caution": "The crystal's structure or ground state is in some doubt; see the notes after the results.", "values": {"band_gap_eV": 3.52, "gap_type": "direct", "valence_top_at": "A", "conduction_bottom_at": "A", "least_direct_gap_eV": 3.52, "band_gap_with_spin_orbit_eV": null}, "structure": {"cell": {"a": 6.456, "c": 12.741}, "sites": [["Ag", "2a", 0, 0, 0], ["Pb", "2a", 0, 0, 0.3326], ["Pu", "2a", 0, 0, 0.665], ["Cl", "4c", 0.1881, 0.1881, 0.833], ["Cl", "4c", 0.2012, 0.2012, 0.5065], ["Cl", "4c", 0.203, 0.203, 0.1583]], "relaxed_in": "r²SCAN+rVV10", "starting_structure": "a calculated one from the Alexandria database"}, "ground_state": {"method": "r²SCAN+rVV10", "program": "dft", "energy_above_hull_meV_per_atom": 74, "band_gap_eV": 1.13, "band_gap_with_spin_orbit_eV": 0.93, "magnetic_order": "ferromagnetic", "kind_of_order_is_decided_in_this_method": false}, "notes_on_the_results": {"notes": ["Both edges belong to the majority spin.", "HSE06 with spin–orbit coupling isn't set up here for magnets. The change that the coupling makes in r²SCAN+rVV10 would leave a gap of 3.32 eV, but what it does to this partly filled shell there needn't hold in HSE06.", "The remaining notes are on the crystal's structure and ground state.", "The ground state's moments on plutonium are the spins alone, without the orbital moments that spin–orbit coupling brings. The real moments on plutonium, and their order, may be quite different, or they may vanish.", "The magnetic order is undecided, since the lowest states are too close to rank with confidence.", "A run with spin–orbit coupling can settle in several states, so it was started both afresh and from the saved density of a run without the coupling. The start from the density gives the values with the coupling, since it ended 23 meV per Pu atom below the fresh start, which had a gap of 0.89 eV. These starts can't rule out a still lower state. Each run that read the density was on the DFT code, and its time includes a repeat of the run that saved it."]}, "run_times": {"this_property": ["HSE06 single point with band energies (18 atoms, 18 k-points, bands at 5 k-points, spin-polarised): 11 min on 16 vCPUs (Intel Xeon).", "HSE06 single point with band energies (18 atoms, 18 k-points, bands at 5 k-points, spin-polarised): 7.3 min on 32 vCPUs (Intel Xeon).", "PBEsol+U single point, 2 runs (18 atoms, 8 k-points, spin-polarised): 35 to 47 s each on 4 vCPUs (Intel Xeon).", "PBEsol+U search for the lowest filling of the orbitals (18 atoms, 8 k-points, spin-polarised, light settings): 1.9 min on 4 vCPUs (Intel Xeon).", "Together these used 7.1 vCPU-hours."]}}